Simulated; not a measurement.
{"formula": "Ni5Ir2Ga", "space_group": "Fmmm", "property": "relaxed structure and formation energy", "method": {"name": "r²SCAN", "program": "dft", "known_error": "On magnetic metals in our tests, it missed measured formation enthalpies by 0.08 eV per atom and volumes by 2% on average. Its competing phases and elements may have used any of our builds. Put on one zero, their energies agreed within 0.13 meV per atom in nine of ten, but about one magnetic run in fifty ended in another state."}, "notes": ["A learned potential took the relaxation's first steps, and DFT finished it. No distortion of lower symmetry was looked for, except any that an order of spins or orbitals brings, so the crystal may be unstable against one.", "The values with spin–orbit coupling rest on a further run, with no atom moved and the spins started along c. All the others leave it out.", "The hull is built from a list of measured and predicted phases of these elements, in the same method. Most of those were relaxed by a learned potential and then loosely by DFT, which in a few left the potential's cell as it was.", "In our tests the cohesive energies of 22 transition metals missed by 0.4 eV per atom on average, and a compound carries its elements' errors in proportion.", "The states at the Fermi level are averaged over about 0.1 eV.", "A label such as Ni1 counts that element's sites, in the structure's order.", "The formation energy is relative to ferromagnetic fcc Ni, fcc Ir and α-Ga.", "Our list of phases has no other structure of this formula, so none was compared.", "r²SCAN can give a metal moments that are too large, or that the real one lacks, and can choose the wrong order."], "structure": {"cell": {"a": 5.2, "b": 7.241, "c": 10.189}, "sites": [["Ni", "4a", 0, 0, 0], ["Ni", "16j", 0.25, 0.25, 0.124], ["Ir", "8i", 0, 0, 0.2451], ["Ga", "4b", 0, 0, 0.5]], "relaxed_in": "r²SCAN", "before_relaxation": {"source": "a calculated one from the Alexandria database", "space_group": "Fmmm", "cell": {"a": 5.21, "b": 7.268, "c": 10.352}, "sites": [["Ni", "4a", 0, 0, 0], ["Ni", "16j", 0.25, 0.25, 0.1242], ["Ir", "8i", 0, 0, 0.2454], ["Ga", "4b", 0, 0, 0.5]]}}, "values": {"formation_energy_eV_per_atom": -0.086, "energy_above_hull_meV_per_atom": 63, "cohesive_energy_eV_per_atom": 5.13, "band_gap_eV": 0.0, "states_at_fermi_level_per_eV_per_atom": 1.03, "unenhanced_sommerfeld_coefficient_mJ_per_K2_per_mol_of_atoms": 2.44, "density_g_per_cm3": 12.94, "volume_Å3_per_atom": 11.99, "magnetic_order": "ferromagnetic", "kind_of_order_is_decided_in_this_method": true, "net_moment_μB_per_formula_unit": 4.3, "formation_energy_with_spin_orbit_eV_per_atom": -0.095, "band_gap_with_spin_orbit_eV": 0.0, "states_at_fermi_level_with_spin_orbit_per_eV_per_atom": 1.05, "dimensions_of_bonding": 3, "is_polar": false, "nearest_neighbours_Å": {"Ni–Ir": 2.5, "Ni–Ni": 2.53, "Ni–Ga": 2.56}, "neighbours": {"Ni1": "2 Ir at 2.50 Å, 8 Ni at 2.56 Å and 2 Ga at 2.60 Å [cuboctahedron]", "Ni2": "6 Ni at 2.53 to 2.60 Å, 4 Ir (2 at 2.55 and 2 at 2.60 Å) and 2 Ga at 2.56 Å [cuboctahedron]", "Ir": "9 Ni (1 at 2.50, 4 at 2.55 and 4 at 2.60 Å), 1 Ga at 2.60 Å and 2 Ir at 2.60 Å [cuboctahedron]", "Ga": "10 Ni (8 at 2.56 and 2 at 2.60 Å) and 2 Ir at 2.60 Å [cuboctahedron]"}, "lowest_mixture_of_other_formulas": [{"formula": "Ni3Ga", "space_group": "Pm-3m", "share_of_atoms": 0.5, "formation_energy_eV_per_atom": -0.278, "structure_is_from": "the Materials Project"}, {"formula": "NiIr", "space_group": "I4_1/amd", "share_of_atoms": 0.5, "formation_energy_eV_per_atom": -0.021, "structure_is_from": "Alexandria"}], "energy_above_that_mixture_meV_per_atom": 63}, "run_times": {"relaxation_and_ground_state": ["The learned potential PET-OMat, first guess at the structure, which DFT may not use (8 atoms): 9 s on 4 vCPUs (AMD EPYC).", "r²SCAN single point, 10 runs (8 atoms): from 12 s (384 k-points, light settings) to 42 s (384 k-points, spin-polarised, light settings) on 4 vCPUs (AMD EPYC), summing to 4.6 min.", "r²SCAN single point, 22 runs (spin-polarised): from 12 s (16 atoms, 192 k-points, light settings) to 25 s (16 atoms, 512 k-points) on 16 vCPUs (AMD EPYC), summing to 6.0 min.", "r²SCAN relaxation, 3 runs (spin-polarised, 6 steps): from 15 s (8 atoms, 384 k-points) to 27 s (16 atoms, 216 k-points) on 16 vCPUs (AMD EPYC), summing to 66 s.", "r²SCAN single point with band energies (8 atoms, 1,024 k-points, bands at 408 k-points, spin-polarised): 26 s on 16 vCPUs (AMD EPYC).", "r²SCAN single point with density of states (8 atoms, 180 k-points, 1,440-point k-mesh for the density of states, spin-polarised): 11 s on 16 vCPUs (AMD EPYC).", "r²SCAN+SOC single point with density of states (8 atoms, 180 k-points, 1,440-point k-mesh for the density of states): 41 s on 16 vCPUs (AMD EPYC).", "Together these used 2.6 vCPU-hours."]}}